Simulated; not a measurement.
{"formula": "Hf4TaFe5", "space_group": "P4/mmm", "property": "electric field gradients and quadrupole couplings", "method": {"name": "r²SCAN", "program": "dft", "known_error": "In our tests on 74 crystals, none a known magnet or with a U, 83 quadrupole couplings lay typically 10% from the measured ones, but small ones can be far off, and in four salts with nearly degenerate d orbitals Fe's Mössbauer splittings were mostly 1.6 to 3 times too large."}, "notes": ["The gradients are for atoms at rest. Vzz is the tensor's principal value of largest size. A coupling is the size of eQVzz/h, for the isotope's tabulated quadrupole moment Q (Stone, IAEA, INDC(NDS)-0833, 2021). A site's number counts its element's sites in the structure's order.", "Spin–orbit coupling is left out, which can move the gradients at and beside Hf and Ta. In our tests it moved some heavy elements' by next to nothing, and Bi's in Bi₂Se₃ by over half.", "At Ta, Fe1, Fe2 and Fe3, a coarser mesh of k-points may change the gradient by up to a quarter, or by 0.04 × 10²¹ V/m² where it is small.", "The gradients are those of the magnetic state, whose order, uneven filling of the orbitals or slight distortion can give a site a gradient or an asymmetry that the structure's symmetry forbids. Where it makes a site's atoms differ, the largest is given. An NQR line leaves out the hyperfine field of that order, which would split it.", "The remaining notes are on the crystal's structure and ground state.", "r²SCAN puts the magnetic metals Cr, Fe and Co too low in energy beside many of their compounds, so one that has been made can seem unstable, most of all where that element is among its competing phases.", "r²SCAN can give a metal moments that are too large, or that the real one lacks, and can choose the wrong order."], "caution": "Some of these results are doubtful; see the notes after them.", "values": {"sites": {"Hf1": {"Vzz_1e21_V_per_m2": 3.98, "asymmetry": 0.8, "Vzz_axis": "at right angles to c", "isotope": "177Hf", "quadrupole_coupling_size_MHz": 325, "highest_NQR_line_MHz": 64.8}, "Hf2": {"Vzz_1e21_V_per_m2": 3.52, "asymmetry": 0.71, "Vzz_axis": "at right angles to c", "isotope": "177Hf", "quadrupole_coupling_size_MHz": 287, "highest_NQR_line_MHz": 58.2}, "Ta": {"Vzz_1e21_V_per_m2": -4.55, "asymmetry": 0.29, "isotope": "181Ta", "quadrupole_coupling_size_MHz": 349, "highest_NQR_line_MHz": 74.1}, "Fe1": {"Vzz_1e21_V_per_m2": 0.78, "asymmetry": 0.91}, "Fe2": {"Vzz_1e21_V_per_m2": -0.93, "asymmetry": 0.45}, "Fe3": {"Vzz_1e21_V_per_m2": 1.06, "asymmetry": 0.63}}}, "structure": {"cell": {"a": 3.11, "c": 15.724}, "sites": [["Hf", "2g", 0, 0, 0.1992], ["Hf", "2g", 0, 0, 0.3996], ["Ta", "1a", 0, 0, 0], ["Fe", "1d", 0.5, 0.5, 0.5], ["Fe", "2h", 0.5, 0.5, 0.0933], ["Fe", "2h", 0.5, 0.5, 0.2978]], "relaxed_in": "r²SCAN", "starting_structure": "a calculated one from the Alexandria database"}, "ground_state": {"method": "r²SCAN", "program": "dft", "energy_above_hull_meV_per_atom": 77, "magnetic_order": "antiferromagnetic"}, "notes_on_the_results": {"notes": ["Where the asymmetry is near 1, Vzz's sign and axis say little.", "The remaining notes are on the crystal's structure and ground state.", "In its magnetic order, a distortion strains the crystal by up to 0.8%, which is averaged out in the structure that is given."]}, "run_times": {"this_property": ["r²SCAN single point with electric field gradients, 2 runs (20 atoms, spin-polarised): 4.2 min (624 k-points) and 4.4 min (336 k-points) on 16 vCPUs (AMD EPYC)."]}}